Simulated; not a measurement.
{"formula": "Sr2Cu4Sb3As", "space_group": "P-4m2", "property": "electric field gradients and quadrupole couplings", "method": {"name": "r²SCAN", "program": "dft", "known_error": "In our tests on 74 crystals, 83 quadrupole couplings of various elements lay typically 10% from the measured ones, and within 25% four times in five, though small ones can be far off."}, "notes": ["The gradients are for atoms at rest. Vzz is the tensor's principal value of largest size. A coupling is the size of eQVzz/h, for the isotope's tabulated quadrupole moment Q (Stone, IAEA, INDC(NDS)-0833, 2021). A site's number counts its element's sites in the structure's order.", "Spin–orbit coupling is left out, which can move the gradients at and beside Sb. In our tests it moved some heavy elements' by next to nothing, and Bi's in Bi₂Se₃ by over half."], "caution": "Some of these results are doubtful; see the notes after them.", "structure": {"cell": {"a": 4.498, "c": 10.612}, "sites": [["Sr", "2g", 0, 0.5, 0.2478], ["Cu", "1a", 0, 0, 0], ["Cu", "1b", 0.5, 0.5, 0], ["Cu", "2g", 0, 0.5, 0.6239], ["Sb", "1c", 0.5, 0.5, 0.5], ["Sb", "2g", 0, 0.5, 0.8674], ["As", "1d", 0, 0, 0.5]], "relaxed_in": "r²SCAN", "starting_structure": "a calculated one from the Alexandria database"}, "values": {"sites": {"Sr": {"Vzz_1e21_V_per_m2": 1.46, "asymmetry": 0.23, "isotope": "87Sr", "quadrupole_coupling_size_MHz": 10.7, "highest_NQR_line_MHz": 1.78}, "Cu1": {"Vzz_1e21_V_per_m2": -0.26, "asymmetry": 0.0, "Vzz_axis": "along c", "isotope": "63Cu", "quadrupole_coupling_size_MHz": 1.36, "highest_NQR_line_MHz": 0.681}, "Cu2": {"Vzz_1e21_V_per_m2": -0.26, "asymmetry": 0.0, "Vzz_axis": "along c", "isotope": "63Cu", "quadrupole_coupling_size_MHz": 1.37, "highest_NQR_line_MHz": 0.685}, "Cu3": {"Vzz_1e21_V_per_m2": -2.09, "asymmetry": 0.13, "Vzz_axis": "along c (towards a neighbouring Sb)", "isotope": "63Cu", "quadrupole_coupling_size_MHz": 11.1, "highest_NQR_line_MHz": 5.57}, "Sb1": {"Vzz_1e21_V_per_m2": -27.3, "asymmetry": 0.0, "isotope": "121Sb", "quadrupole_coupling_size_MHz": 359, "highest_NQR_line_MHz": 108}, "Sb2": {"Vzz_1e21_V_per_m2": null}, "As": {"Vzz_1e21_V_per_m2": -18.7, "asymmetry": 0.0, "isotope": "75As", "quadrupole_coupling_size_MHz": 141, "highest_NQR_line_MHz": 70.4}}}, "ground_state": {"method": "r²SCAN", "program": "dft", "energy_above_hull_meV_per_atom": 16, "magnetic_order": "none"}, "notes_on_the_results": {"notes": ["In 10²¹ V/m², Vzz comes out as −0.63 (asymmetry 0.39) at Sb2. That isn't given as a value, since it changes much with the k-points.", "At Cu1, a coarser mesh of k-points changes the gradient by 6%.", "At Cu2, a coarser mesh of k-points changes the gradient by 10%.", "By Löwdin's projections, Cu1's d orbitals hold 9.78 electrons, and dxy + dx²−y² − (dxz + dyz)/2 − dz² is +0.01, with z along the axis of Vzz; Cu2's d orbitals hold 9.78 electrons, and dxy + dx²−y² − (dxz + dyz)/2 − dz² is +0.02, with z along the axis of Vzz; Cu3's d orbitals hold 9.74 electrons, and dxy + dx²−y² − (dxz + dyz)/2 − dz² is −0.01, with z along the axis of Vzz. These counts move charge from anions to cations, so they compare only between sites with like neighbours, and to about 0.03 electron. A positive imbalance makes Vzz more positive, but uneven p orbitals, which aren't counted, often outweigh it.", "At Sr, Sb1 and As, a coarser mesh of k-points may change the gradient by up to a quarter, or by 0.04 × 10²¹ V/m² where it is small."]}, "run_times": {"this_property": ["r²SCAN single point with electric field gradients (10 atoms, 1,960 k-points): 38 s on 16 vCPUs (AMD EPYC).", "r²SCAN single point with electric field gradients (10 atoms, 864 k-points): 94 s on 4 vCPUs (AMD EPYC).", "r²SCAN single point (10 atoms, 384 k-points): 55 s on 4 vCPUs (AMD EPYC).", "Together these used 20 vCPU-minutes."]}}